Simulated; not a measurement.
{"formula": "CoSO4", "space_group": "P3_121", "property": "Bader charges", "method": {"name": "r²SCAN+U (U = 2.3 eV on Co), with Bader's analysis of the density", "program": "our DFT code", "known_error": "In our tests on over 100 crystals, our DFT code's and VASP's mean charges of an element differed by 0.01 e in the median, and by about 0.3 e at most, in perchlorates, where our DFT code's match a calculation with all the electrons."}, "notes": ["A Bader charge is not an oxidation state: in a salt it's usually smaller, and in an alloy it also counts how the atoms share the space.", "Our own script averages the atoms' charges, and gives any maximum of the density on a bond between two like atoms of a non-metal or metalloid to those atoms.", "The remaining notes are on the crystal's structure and ground state.", "In our tests on oxides, the gap in r²SCAN with a U missed measured ones by 0.5 eV on average, and was about as often too wide as too narrow.", "r²SCAN+U can choose the wrong magnetic order, or give one to a crystal that really has none."], "values": {"mean_charges_e": {"Co": 1.49, "S": 4.1, "O": -1.4}, "mean_basin_volumes_Å3": {"Co": 11.7, "S": 3.4, "O": 16.0}}, "structure": {"cell": {"a": 4.879, "c": 11.536}, "sites": [["Co", "3a", 0.4641, 0, "1/3"], ["S", "3b", 0.4556, 0, "5/6"], ["O", "6c", 0.062, 0.6592, 0.2694], ["O", "6c", 0.1406, 0.7233, 0.8079]], "relaxed_in": "r²SCAN+U (U = 2.3 eV on Co)", "starting_structure": "a calculated one from the Alexandria database"}, "ground_state": {"method": "r²SCAN+U", "program": "our DFT code", "energy_above_hull_meV_per_atom": 42, "magnetic_order": "antiferromagnetic"}, "notes_on_the_results": {"notes": ["The remaining notes are on the crystal's structure and ground state.", "The crystal lies 42 meV per atom above another structure of this formula, one from the Materials Project in space group Cmcm."]}, "run_times": {"this_property": ["Our DFT code, r²SCAN+U single point with Bader charges (36 atoms, 128 k-points, spin-polarised): 2.2 min on 16 vCPUs (AMD EPYC)."]}}